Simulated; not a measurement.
{"step": "Pt(acac)* + H* → Pt* + Hacac*", "abbreviations": {"Hacac": "acetylacetone (enol), C5H8O2", "acac": "acetylacetonate, C5H7O2"}, "face": "PtSi(011)", "about": "Part of a network of reactions for the thermal atomic layer deposition of PtSi on itself. The slab was cut from the crystal at rev-vdW-DF2's lattice (a = 5.657, b = 3.626, c = 5.967 Å), and is 8.2 Å thick, with its lowest 50% of atoms held and Si outermost. In rev-vdW-DF2 it had the lowest surface energy of 37 endings of 9 low-index faces that aren't polar, each in its smallest cell, at chemical potentials midway between those of the film's equilibria with its two neighbouring solids. In rev-vdW-DF2's tests of this slab with Cl, CO and an adatom, a finer k-mesh than the energies' moved an energy of adsorption by up to 0.02 eV (1.4%), and more held layers by 0.11 eV (9.7%), where the percentages are of those energies' mean size.", "method": "Plane-wave PAW DFT in our DFT code. rev-vdW-DF2 made the structures and vibrations, from starts that learned potentials proposed, and r²SCAN+rVV10, optB88-vdW and RPBE are single points on those structures. optB88-vdW is close kin to rev-vdW-DF2, so their agreement shows little, and RPBE has no dispersion, so it binds large fragments too weakly. A star marks what is adsorbed. Each fragment is alone in its cell on a clean face, where a film that grows is crowded and rough. Energies are electronic, with no zero-point energy unless they say so. The slab is Pt48Si48, with its lowest 48 atoms held, in a cell of 1.58 nm² by 27.5 Å, with a dipole correction. Its k-mesh is 2×2 shifted for structures and 2×2 shifted for energies, which are extrapolated from a Gaussian smearing of 0.2 eV. Each energy had a search for lower electronic states. rev-vdW-DF2's also tested for a magnet, and the other methods have spin only where it found one. Wavenumbers are with the slab held still, so by the reduced mass the stretch of a bond to one of its atoms is too low, by up to about half where that atom is much the lighter. Reactants and products are each at their lowest found, and apart, from runs that aren't among those timed here. Atoms count as bonded within 1.22 times the sum of their covalent radii plus 0.1 Å, and hollows of different stacking aren't told apart.", "search": "The learned potential PET-MAD began 32 scans, and refined the lowest, which it also tried at 24 other places. Another learned potential climbed from 32 copies of the lowest tops. A second search began from a low pose of Pt(acac)* that DFT had relaxed. DFT tried 4 of the lowest paths, and a lower one may exist. Moves between sites and conformers are taken to be faster than the step. One calculator jumped between all these structures, which is the likely cause of any warning on its trajectory's energy.", "known_errors": ["Against 15 barriers of small molecules on Ru, Rh, Ir and NiAl, derived from measurements (three are those of functionals that match molecular beams, one of them RPBE), the mean absolute error was 0.41 eV (46% of the mean size) in rev-vdW-DF2, 0.50 (55%) in r²SCAN+rVV10, 0.35 (39%) in optB88-vdW and 0.16 (18%) in RPBE. On average rev-vdW-DF2 put the 7 from the gas 0.56 eV (77%) too low, the 5 splittings on the surface 0.29 eV (31%) too low and the 3 recombinations 0.28 eV (22%) too high. In rev-vdW-DF2, 29 differences between them of over 0.2 eV (0.87 on average) were 58% off, and 86% had the right sign. So rev-vdW-DF2 missed our pass mark (0.2 eV and 25%, with differences under 50% off and 85% right in sign). RPBE met it. Trends between faces are barely tested. No measured case had a halogen, a precursor or a large ligand, or was on Mo or a silicide.", "In all 26 whole reactions that were checked against tabulated enthalpies (of metal halides, carbonyls and RuO₄), all four methods put the way from the gaseous precursor to the film too far uphill, by a mean 1.6 to 1.9 eV a molecule (47% to 57% of the mean size). Their spread doesn't show this error, and how it's shared among the steps is unknown.", "A random 162 steps were searched again on PET-MAD alone, about three times as hard and from another seed. In rev-vdW-DF2 its top was over 0.1 eV lower (about 14% of a typical barrier) in 24, and that much higher in 11. Only 10 of the lower ones were converged saddles that lead to the products, and those were at most 0.5 eV lower.", "As a test of the program alone, VASP made r²SCAN+rVV10 single points on the same structures for 1099 steps of smaller fragments without spin. Its barriers differed from our DFT code's by a mean 0.004 eV (0.6% of their mean size), and by at most 0.03."], "outcome": "The top is a saddle that was converged on DFT's forces, with a negative curvature along its mode. DFT relaxations from its two sides gave the structures before and after it. Those could stop at 0.05 eV/Å, so either may be a shelf and no true minimum.", "top_above_the_reactants_eV": {"rev-vdW-DF2": 2.0, "r²SCAN+rVV10": 2.29, "optB88-vdW": 2.02, "RPBE": 1.58, "range": "0.71 eV, 36% of their mean size (0.29 eV without RPBE)"}, "reaction_energy_eV": {"rev-vdW-DF2": 1.02, "r²SCAN+rVV10": 1.2, "optB88-vdW": 1.02, "RPBE": 0.96, "range": "0.24 eV, 23% of their mean size (0.18 eV without RPBE)", "signs": "agree"}, "rates": {"about": "By transition-state theory, at kT/h over the highest in free energy of the top and the two sides, with no tunnelling, diffusion or count of equivalent paths. Where two fragments meet, a constant is per site, and is to be multiplied by both coverages. The adsorbate's atoms vibrate harmonically on a rigid slab, with imaginary modes and those under 50 cm⁻¹ raised to that, which understates the entropy of what is loosely bound.", "°C": [200, 300, 400], "forward": {"rev-vdW-DF2_zero_point_change_to_the_top_eV": -0.08, "rev-vdW-DF2_prefactor_over_the_top_at_300_°C_per_s": "3.9e+14", "log10_rate_constant_per_s": {"rev-vdW-DF2": [-6.1, -2.4, 0.2], "r²SCAN+rVV10": [-9.1, -4.9, -1.9], "optB88-vdW": [-6.2, -2.5, 0.1], "RPBE": [-1.6, 1.3, 3.4], "range": [7.5, 6.2, 5.3], "range_without_RPBE": [3.0, 2.5, 2.1]}}, "backward": {"rev-vdW-DF2_zero_point_change_to_the_top_eV": -0.18, "rev-vdW-DF2_prefactor_over_the_top_at_300_°C_per_s": "9.7e+13", "log10_rate_constant_per_s": {"rev-vdW-DF2": [5.3, 6.9, 8.0], "r²SCAN+rVV10": [4.2, 6.0, 7.2], "optB88-vdW": [5.2, 6.8, 7.9], "RPBE": [9.2, 10.1, 10.7], "range": [5.0, 4.1, 3.5], "range_without_RPBE": [1.1, 0.9, 0.8]}}}, "in_rev-vdW-DF2": {"apart": {"Pt(acac)*": "Pt to 2 Pt and 1 Si; O to 1 Si (×2)", "H*": "H to 1 Si", "Pt*": "Pt to 4 Pt and 2 Si", "Hacac*": "O to 1 Si; C to 1 Si"}, "along_the_path": {"before": {"eV_against_the_top_on_the_structures_mesh": -1.25, "parting_Pt1–O7_Å": 2.16, "forming_O7–H16_Å": 3.67, "bonded": "Pt to 4 Pt and 2 Si; O to 1 Si; H to 1 Si"}, "top": {"eV_against_the_top_on_the_structures_mesh": 0.0, "parting_Pt1–O7_Å": 3.99, "forming_O7–H16_Å": 1.21, "bonded": "Pt to 4 Pt and 2 Si; O to 1 Si; H to 1 Si"}, "after": {"eV_against_the_top_on_the_structures_mesh": -0.32, "parting_Pt1–O7_Å": 3.67, "forming_O7–H16_Å": 0.99, "bonded": "Pt to 4 Pt and 2 Si; O to 1 Si"}}, "at_the_top": {"bonds_to_the_slab_Å": {"Pt1–Si(s)": [2.25, 2.39], "Pt1–Pt(s)": [2.82, 2.83, 2.86, 2.95], "O15–Si(s)": [1.71], "H16–Si(s)": [1.82]}, "own_bonds_Å": {"C2–C6": 1.5, "C6–O7": 1.28, "C6–C8": 1.42, "C8–C10": 1.38, "C10–C11": 1.49, "C10–O15": 1.33, "O7–H16": 1.21}, "bader_charge_e": -1.35, "bader_charges_e": {"Pt1": -0.85, "C2": 0.02, "C6": 0.77, "O7": -1.07, "C8": -0.02, "C10": 0.63, "C11": 0.01, "O15": -1.36}, "work_function_eV": {"clean": 5.07, "with_it": 4.16}, "d_band_centre_of_the_bonded_atoms_when_clean_eV": -3.4, "largest_move_of_a_slab_atom_Å": 0.42, "wavenumbers_cm-1": "984i 28 51 66 71 74 90 108 136 136 148 176 201 234 299 364 481 498 535 621 628 798 869 907 940 991 1005 1008 1014 1084 1186 1251 1337 1343 1364 1406 1415 1421 1429 1522 1552 2874 2949 2971 3005 3050 3052 3100", "structure_Å": "Pt1 0.00 0.00 0.47; C2 3.85 0.91 5.03; H3 2.83 1.13 5.38; H4 4.36 1.88 4.92; H5 4.37 0.31 5.79; C6 3.79 0.23 3.70; O7 3.14 0.86 2.79; C8 4.44 -1.03 3.53; H9 5.13 -1.32 4.32; C10 4.26 -1.96 2.52; C11 5.08 -3.20 2.44; H12 5.73 -3.32 3.31; H13 5.72 -3.14 1.53; H14 4.44 -4.08 2.31; O15 3.31 -1.81 1.62; H16 3.64 0.97 1.70; Si(s) 0.03 -0.18 -1.91; Pt(s) 0.91 -2.37 -1.03; Pt(s) 0.30 2.24 -1.24; Pt(s) 2.38 0.09 -1.03; Pt(s) -1.98 -1.45 -1.00; Si(s) -1.98 1.05 0.26; Si(s) 3.19 -2.00 -0.08; Si(s) 4.32 1.29 0.04"}}, "run_times": ["a search for a fragment's poses with the learned potential PET-MAD (111 atoms): 2,275 s on 16 vCPUs (Intel Xeon).", "a search for a step's saddles with the learned potential PET-MAD, 2 runs (112 atoms): 2,431 to 4,998 s each on 16 vCPUs (AMD EPYC, Intel Xeon).", "rev-vdW-DF2 search for a saddle and its ends in our DFT code, with the learned potential PET-MAD choosing the steps, 3 runs (112 atoms): 1,277 to 5,670 s each on 16 vCPUs (AMD EPYC, Intel Xeon).", "rev-vdW-DF2 relaxation of a slab in our DFT code (96 atoms): 43 s on 16 vCPUs (AMD EPYC).", "rev-vdW-DF2 single point on a slab in our DFT code, with a search for lower electronic states, 3 runs (96 to 112 atoms): 36 to 1,647 s each on 16 vCPUs (AMD EPYC, Intel Xeon).", "r²SCAN+rVV10 single point on a slab in our DFT code, with a search for lower electronic states, 2 runs (96 to 112 atoms): 139 to 241 s each on 16 vCPUs (AMD EPYC).", "optB88-vdW single point on a slab in our DFT code, with a search for lower electronic states, 2 runs (96 to 112 atoms): 39 to 213 s each on 16 vCPUs (AMD EPYC, Intel Xeon).", "RPBE single point on a slab in our DFT code, with a search for lower electronic states, 2 runs (96 to 112 atoms): 25 to 61 s each on 16 vCPUs (AMD EPYC, Intel Xeon).", "searches for saddles and their ends with a learned potential, and not DFT (112 atoms): 30 s on one shared H100.", "rev-vdW-DF2 force constants of an adsorbate by finite differences in our DFT code, 3 runs (112 atoms): 822 to 2,936 s each on 16 vCPUs (AMD EPYC, Intel Xeon)."]}